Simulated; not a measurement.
{"film": "amorphous InGaZnO₄ of low density (4.75 g/cm³)", "defect": "one added H", "method": "Plane-wave PAW DFT in VASP 6.6.1, with the potentials In_d, Ga_d_GW, Zn, O and H, at 450 eV, in a periodic amorphous cell of about 72 metal atoms, made self-consistent at the one k-point (¼, ¼, ¼). Each run begins with a rough one in PBEsol, which in a charged cell gives a BRMIX warning, as it starts from neutral atoms. Every run is a single point at a structure that r²SCAN relaxed in our DFT code, in a cell that a learned potential had quenched. A defect's structure is a minimum from a search about one site. It needn't be the lowest there, nor its charge the stable one. The cell has one defect for about 100 O, and a uniform background cancels any charge. Its O are matched to the perfect film's by the least movement, which also names any vacant site, and a distance from the defect is from the nearest of that site and its H. r²SCAN and LAK are meta-GGAs, and HSE06 is a screened hybrid. A quadrupole coupling, as NMR sees it, is C_Q = eQV_zz/h, where V_zz is the largest principal value in size of the electric field gradient at the nucleus, with the atoms at rest and no spin. η is that tensor's asymmetry, from 0 to 1, and near 1 the sign of C_Q means little. Q is 2.85783 for ²H, −25.58 for ¹⁷O, 772 for ¹¹⁵In, 107 for ⁷¹Ga and 122 for ⁶⁷Zn, in mb (Pyykkö, Mol. Phys. 116, 1328, 2018), the last good to 8%. The cores are frozen, so their polarisation is left out. The atoms described are any H, any hydroxyl's O, the nearest metal to any H on metal and, where electrons are trapped, the nearby metal or pair of metals whose spheres gain most s electrons in r²SCAN. Beside an H, those must also match the metals that hold the electrons in our DFT code. If that leaves no O or no metal, the most changed one is added, which is that within 4 Å whose 1s level the defect moves most, up or down. In, Ga and Zn count as bonded to O within 2.65, 2.35 and 2.5 Å, and to H within 2.45, 2.2 and 2.25, and H to O within 1.3.", "film's_making": "The film is modelled by 8 cubic, periodic and stoichiometric cells of 168 atoms, with no surface and no hydrogen of their own. A learned potential cooled each from a melt, at 10 K/ps from 1,900 to 700 K, in a swollen box that it then released, which left it less dense, with wider voids. r²SCAN relaxed the cells to zero pressure, though a cube keeps a shear stress of about 1 GPa, and aged them: it put a vacancy (neutral, and +2) or a proton at each O, or a hydride beside each metal atom, relaxed, undid that and relaxed again, and kept any form that was over 0.04 eV lower with no O–O or metal–metal bond. A wider search can still find lower ones. A sputtered or ALD film isn't made so, and its structure may differ.", "known_errors": "Against PySCF's r²SCAN with all electrons in 11 small molecules, the gradients at In, Ga and Zn were on average 10 to 12% too small with the usual potentials, and 2 to 4% with semicore ones, which free the next s and p shells. With either they were about 4% too small at O, and 3% too large at H. In four cells of amorphous InGaZnO₄, semicore potentials raised In's by 10%, Ga's by 9% and Zn's by 4%. No value here is corrected for that. In five defects' cells with the usual potentials, a cutoff of 600 eV or four k-points moved an element's in r²SCAN by under 1% on average. No larger cell was tried, and no second code has repeated a film.", "lab_check": "Against seven measured couplings of Zn, Ga and O in crystalline oxides and hydroxides, r²SCAN's median miss was 20%, which misses our bar of 15%, LAK's 20% and HSE06's 18%. r²SCAN's were 20 to 26% too small at three Ga, 43% at the one Zn, and up to 17% too large at three O. With semicore potentials, which we tried afterwards, its median miss was 18%. We found none at In or H, or in a film.", "series": "Quadrupole couplings: added H atoms in amorphous InGaZnO₄ of low density (4.75 g/cm³)", "cell": {"name": "cell 2, site 127", "atoms_with_no_defect": "In24 Ga24 Zn24 O96", "side_Å": 13.91, "film's_density_g/cm³": 4.75}, "charge": "−1", "hydrogen_is": "a hydroxyl", "atoms_within_4_Å_of_the_defect_or_described_below,_by_their_numbers_in_this_cell,_xyz_in_Å": "H 168: 0.00 0.00 0.00; O 134: -0.22 -0.60 0.76; O 100: 0.24 0.95 -1.42; Zn 53: 0.95 -2.18 0.31; Zn 68: -0.11 0.62 2.34; Zn 69: -2.28 -0.63 0.67; Zn 66: 2.20 0.24 -1.19; Ga 46: -1.28 0.22 -2.24; O 157: 2.39 -0.97 0.29; O 96: -2.50 0.46 -0.87; In 10: -1.70 2.24 -0.01; O 94: -1.96 1.09 1.83; O 127: -1.23 -1.64 -2.39; O 76: 0.11 3.27 0.19; O 119: 2.86 2.01 -0.31; O 161: 1.24 2.04 2.81; In 13: 1.36 3.12 -1.50; O 86: -0.17 -3.65 0.81; O 89: 1.39 -3.18 -1.51; Ga 36: 0.42 -2.41 -2.89; O 145: -2.80 -2.45 0.95; Zn 57: 2.23 0.26 -3.51", "about_this_form": ["A wider search in r²SCAN has since found a lower form at this site and charge.", "In r²SCAN this form's highest filled level lies over the conduction edge or within 0.3 eV of it, so in a larger cell the band may take its electrons.", "Its H is bonded as at charge +1, and metals nearby trap the two further electrons. Except in Ga-rich films with no In, such forms nearly always lie over their site's form at +1 in HSE06, even with the Fermi level at the conduction edge."], "nuclei": [{"nucleus": "²H of atom 168", "is": "a hydroxyl's H", "neighbours_(and_how_many_O_each_metal_has)": "nearest O at 0.998 and 1.73 Å; its O has Zn at 2.00 Å (4 O), Zn at 2.01 Å (4 O), Zn at 2.06 Å (4 O)", "C_Q_MHz": {"r²SCAN": 0.196, "LAK": 0.194, "HSE06": 0.196}, "η": {"r²SCAN": 0.04, "LAK": 0.04, "HSE06": 0.04}}, {"nucleus": "¹⁷O of atom 134", "is": "a hydroxyl's O", "neighbours_(and_how_many_O_each_metal_has)": "Zn at 2.00 Å (4 O), Zn at 2.01 Å (4 O), Zn at 2.06 Å (4 O); H at 0.998 Å", "from_the_defect_Å": 1.0, "in_the_perfect_film": "Zn at 1.95 Å (4 O), Zn at 1.99 Å (4 O), Zn at 2.00 Å (4 O), Zn at 2.03 Å (4 O)", "moved_from_there_Å": 0.34, "in_the_perfect_film_in_r²SCAN": {"C_Q_MHz": 3.13, "η": 0.52}, "C_Q_MHz": {"r²SCAN": -4.59, "LAK": -4.98, "HSE06": -4.6}, "η": {"r²SCAN": 0.62, "LAK": 0.57, "HSE06": 0.61}}, {"nucleus": "⁶⁷Zn of atom 66", "is": "a metal with a share of the trapped electrons", "neighbours": "O at 1.92, 2.09 and 2.09 Å; nearest metal Zn at 2.32 Å", "from_the_defect_Å": 2.51, "in_the_perfect_film": "O at 1.90, 1.98, 1.99 and 2.02 Å; nearest metal Zn at 2.76 Å", "moved_from_there_Å": 1.17, "s_electrons_gained_in_r²SCAN": 0.11, "in_the_perfect_film_in_r²SCAN": {"C_Q_MHz": 22.0, "η": 0.37}, "C_Q_MHz": {"r²SCAN": -22.8, "LAK": -22.9, "HSE06": -24.1}, "η": {"r²SCAN": 0.59, "LAK": 0.6, "HSE06": 0.58}}, {"nucleus": "⁶⁷Zn of atom 57", "is": "a metal with a share of the trapped electrons", "neighbours": "O at 1.92 and 2.02 Å; nearest metal Zn at 2.32 Å", "from_the_defect_Å": 4.16, "in_the_perfect_film": "O at 1.86, 1.89 and 1.90 Å; nearest metal Ga at 2.96 Å", "moved_from_there_Å": 0.83, "s_electrons_gained_in_r²SCAN": 0.1, "in_the_perfect_film_in_r²SCAN": {"C_Q_MHz": 52.7, "η": 0.21}, "C_Q_MHz": {"r²SCAN": 39.8, "LAK": 40.3, "HSE06": 40.8}, "η": {"r²SCAN": 0.55, "LAK": 0.55, "HSE06": 0.59}}], "other_atoms_within_4_Å": {"columns": "the atom (and its neighbours), its distance from the defect in Å, C_Q in MHz in the perfect film in r²SCAN, the same here in r²SCAN, LAK and HSE06, and η here in r²SCAN", "rows": ["O 100 (InGaZn, was InGaZn2) 1.73 2.98 -3.51 -3.35 -3.72 0.45", "Zn 53 (4 O) 2.40 43.9 38.6 39.1 39.2 0.87", "Zn 68 (4 O) 2.43 -19.0 -20.4 -20.6 -21.2 0.25", "Zn 69 (4 O) 2.46 23.2 -24.7 -24.8 -25.9 0.88", "Ga 46 (4 O) 2.59 -19.3 -10.0 -9.9 -10.2 0.94", "O 157 (InZn2) 2.60 4.02 3.75 3.44 4.00 0.22", "O 96 (InGaZn) 2.69 3.44 3.73 3.52 3.77 0.76", "In 10 (5 O) 2.81 -119 -138 -137 -143 0.93", "O 94 (InZn3) 2.89 1.40 0.95 0.90 0.97 0.78", "O 127 (InGa2) 3.15 4.12 3.95 3.69 4.13 0.03", "O 76 (In3) 3.28 4.20 3.99 3.60 4.28 0.50", "O 119 (InGaZn2) 3.51 -3.14 3.31 3.11 3.45 0.93", "O 161 (GaZn3) 3.69 1.70 1.94 1.80 2.02 0.38", "In 13 (6 O) 3.72 -214 233 231 243 0.86", "O 86 (InGaZn) 3.74 5.26 5.27 4.89 5.50 0.62", "O 89 (In2GaZn) 3.78 4.18 3.89 3.67 4.02 0.94", "Ga 36 (4 O) 3.79 15.6 -13.7 -13.9 -14.4 0.93", "O 145 (GaZn2) 3.84 5.04 5.07 4.81 5.13 0.22"]}, "run_times": ["r²SCAN ground state, with core levels and field gradients, in VASP, 2 runs (168 to 169 atoms): 542 to 680 s each on 16 vCPUs (AMD EPYC, Intel Xeon).", "LAK ground state, with core levels and field gradients, in VASP (169 atoms): 977 s on 16 vCPUs (AMD EPYC).", "HSE06 ground state, with core levels and field gradients, in VASP (169 atoms): 2,174 s on 16 vCPUs (AMD EPYC)."]}